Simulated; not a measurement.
{"formula": "Zr4C3P", "space_group": "P6_3/mmc", "property": "relaxed structure and formation energy", "method": {"name": "r²SCAN", "program": "dft", "known_error": "On alloys and other crystals with few anions or none in our tests, it missed measured formation enthalpies by 0.05 eV per atom and volumes by 1.5% on average. Its competing phases and elements may have used any of our builds. Put on one zero, their energies agreed within 0.13 meV per atom in nine of ten, but about one magnetic run in fifty ended in another state."}, "notes": ["A learned potential took the relaxation's first steps, and DFT finished it. No distortion of lower symmetry was looked for, except any that an order of spins or orbitals brings, so the crystal may be unstable against one.", "The hull is built from a list of measured and predicted phases of these elements, in the same method. Most of those were relaxed by a learned potential and then loosely by DFT, which in a few left the potential's cell as it was.", "In our tests the cohesive energies of 22 transition metals missed by 0.4 eV per atom on average, and a compound carries its elements' errors in proportion.", "The states at the Fermi level are averaged over about 0.1 eV.", "A label such as Zr1 counts that element's sites, in the structure's order.", "The formation energy is relative to ω-Zr (lower in r²SCAN than its usual form), graphite and black P (measured enthalpies usually start from red P or else from white P, which lies higher).", "Our list of phases has no other structure of this formula, so none was compared."], "structure": {"cell": {"a": 3.405, "c": 22.988}, "sites": [["Zr", "4e", 0, 0, 0.1714], ["Zr", "4f", "1/3", "2/3", 0.057], ["C", "2a", 0, 0, 0], ["C", "4f", "1/3", "2/3", 0.6192], ["P", "2c", "1/3", "2/3", 0.25]], "relaxed_in": "r²SCAN", "before_relaxation": {"source": "a calculated one from the Open Quantum Materials Database", "space_group": "P6_3/mmc", "cell": {"a": 3.405, "c": 23.074}, "sites": [["Zr", "4e", 0, 0, 0.1711], ["Zr", "4f", "1/3", "2/3", 0.0569], ["C", "2a", 0, 0, 0], ["C", "4f", "1/3", "2/3", 0.6187], ["P", "2c", "1/3", "2/3", 0.25]]}}, "values": {"formation_energy_eV_per_atom": -1.135, "energy_above_hull_meV_per_atom": 6, "cohesive_energy_eV_per_atom": 7.26, "band_gap_eV": 0.0, "states_at_fermi_level_per_eV_per_atom": 0.18, "unenhanced_sommerfeld_coefficient_mJ_per_K2_per_mol_of_atoms": 0.44, "density_g_per_cm3": 6.22, "volume_Å3_per_atom": 14.42, "magnetic_order": "none", "dimensions_of_bonding": 3, "is_polar": false, "nearest_neighbours_Å": {"Zr–C": 2.3, "Zr–P": 2.67}, "neighbours": {"Zr1": "3 C at 2.30 Å, 3 P at 2.67 Å and 10 Zr (3 at 3.28, 6 at 3.40 and 1 at 3.62 Å) [ZrC₃P₃ octahedron, angles 79 to 95°]", "Zr2": "6 C (3 at 2.36 and 3 at 2.43 Å) and 12 Zr (3 at 3.27, 3 at 3.28 and 6 at 3.40 Å) [ZrC₆ octahedron]", "C1": "6 Zr at 2.36 Å", "C2": "6 Zr (3 at 2.30 and 3 at 2.43 Å)", "P": "6 Zr at 2.67 Å"}, "lowest_mixture_of_other_formulas": [{"formula": "ZrC", "space_group": "Fm-3m", "share_of_atoms": 0.75, "formation_energy_eV_per_atom": -1.003, "structure_is_from": "the Materials Project"}, {"formula": "ZrP", "space_group": "P6_3/mmc", "share_of_atoms": 0.25, "formation_energy_eV_per_atom": -1.557, "structure_is_from": "the Materials Project"}], "energy_above_that_mixture_meV_per_atom": 6}, "notes_on_the_results": {"notes": ["Through its 3 C and 3 P, Zr1 shares a face with 1 Zr, edges with 9 Zr, and corners with 9 Zr (Zr–C/P–Zr 137 to 175°). Through its 6 C, Zr2 shares edges with 12 Zr, and corners with 6 Zr (Zr–C–Zr 175 to 180°).", "The relaxed crystal is itself among the listed phases, one from OQMD.", "No lower state came from starting with parallel spins.", "Its electrons could fill whole bands, but these overlap the next by at least 1.55 eV."]}, "run_times": {"relaxation_and_ground_state": ["The learned potential PET-MAD, first guess at the structure, which DFT may not use (16 atoms): 11 s on 4 vCPUs (Intel Xeon).", "r²SCAN single point, 4 runs (16 atoms): from 9 s (200 k-points, light settings) to 17 s (200 k-points, spin-polarised, light settings) on 4 vCPUs (AMD EPYC), summing to 52 s.", "r²SCAN single point (16 atoms, 675 k-points): 9 s on 16 vCPUs (Intel Xeon).", "r²SCAN relaxation (16 atoms, 242 k-points, 5 steps): 10 s on 16 vCPUs (AMD EPYC).", "r²SCAN single point with band energies (16 atoms, 288 k-points, bands at 104 k-points): 10 s on 16 vCPUs (Intel Xeon).", "Together these used 12 vCPU-minutes."]}}